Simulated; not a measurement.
{"formula": "La2TeF4", "space_group": "R-3m", "property": "phonon spectrum", "method": {"name": "harmonic phonons by finite displacements in r²SCAN", "program": "The DFT code for the forces and phonopy 4.13 for the interpolation, with our own scripts for the force constants and sums", "known_error": "In our tests of r²SCAN on insulators without moments, the highest optical frequency at Γ, without any longitudinal shift, was typically 1.3% from the measured one (91 crystals) and the entropy at 298 K 1.2% (62), with nine in ten within about 6 and 4%, but one soft polar mode was 30% too low."}, "notes": ["The force constants are from frozen waves at 8 distinct wavevectors, on a superlattice that is at least 16 Å across.", "The LO–TO splitting is from Born charges and ε∞ found by perturbation theory with r²SCAN.", "The optical frequencies at Γ are without the shift of the longitudinal modes.", "The sums over the modes are given whether or not the crystal survives to each temperature, and leave out anharmonicity and thermal expansion.", "An instability between the calculated wavevectors could be missed, as could a weak one to a uniform strain.", "The Debye temperature is that of a Debye spectrum with the same mean frequency, and can lie far from the usual one, which rests on the sound waves.", "The dispersion's lines are in the reciprocal axes of the conventional cell, and run from Γ up to the wave that doubles the primitive cell. A point with * is interpolated, which is least sure for the lowest branches, and can make a real mode imaginary. At ζ = 0 the longitudinal modes have their shift for that direction.", "Wavevectors q are in the reciprocal axes of the conventional cell.", "The values leave out spin–orbit coupling.", "The remaining notes are on the crystal's structure and ground state.", "The gap of a halide in r²SCAN is typically 25 to 35% too narrow, by our tests.", "With spin–orbit coupling a gap in r²SCAN is usually too narrow, so it needn't be nearer the real one than the gap without."], "structure": {"cell": {"a": 4.229, "c": 24.536}, "sites": [["La", "6c", 0, 0, 0.2384], ["Te", "3a", 0, 0, 0], ["F", "6c", 0, 0, 0.1396], ["F", "6c", 0, 0, 0.4356]], "relaxed_in": "r²SCAN", "starting_structure": "a calculated one from the Alexandria database"}, "values": {"has_imaginary_modes": false, "highest_frequency_cm-1": 421, "optical_frequencies_at_gamma_cm-1": [75, 75, 90, 90, 128, 146, 168, 168, 178, 225, 225, 244, 294, 299, 333, 333, 340, 340], "highest_longitudinal_frequency_at_gamma_cm-1": 421, "frequencies_at_zone_boundary_cm-1": {"q = (0, 0, 3/2)": [44, 44, 48, 48, 91, 98, 98, 98, 169, 169, 171, 196, 224, 224, 244, 291, 335, 335, 339, 339, 421], "q = (1/2, 0, 1/2)": [72, 74, 90, 94, 99, 111, 117, 142, 159, 160, 162, 184, 216, 227, 246, 290, 306, 321, 342, 366, 372], "q = (0, 1/2, 1)": [76, 85, 88, 92, 96, 99, 120, 137, 153, 160, 177, 180, 214, 226, 249, 293, 301, 322, 341, 353, 386]}, "dispersion_cm-1": {"(ζ, 0, 0)": {"ζ = 0": [0, 0, 0, 75, 75, 90, 95, 128, 146, 168, 178, 225, 225, 244, 255, 294, 299, 333, 340, 340, 375], "ζ = 3/8*": [69, 72, 83, 91, 97, 111, 125, 144, 150, 162, 171, 174, 214, 226, 253, 291, 305, 323, 341, 365, 371], "ζ = 3/4": [54, 64, 78, 87, 94, 104, 120, 132, 153, 164, 165, 180, 212, 226, 267, 293, 305, 327, 342, 349, 386], "ζ = 9/8*": [46, 51, 56, 74, 82, 97, 102, 116, 146, 167, 179, 187, 225, 225, 267, 292, 317, 332, 340, 344, 397], "ζ = 3/2": [76, 85, 88, 92, 96, 99, 120, 137, 153, 160, 177, 180, 214, 226, 249, 293, 301, 322, 341, 353, 386]}, "(ζ, ζ, 0)": {"ζ = 0": [0, 0, 0, 75, 75, 90, 95, 128, 146, 168, 178, 225, 225, 244, 255, 294, 299, 333, 340, 340, 375], "ζ = 1/6*": [55, 67, 85, 94, 96, 114, 126, 131, 151, 151, 169, 189, 208, 218, 279, 283, 303, 332, 333, 361, 372], "ζ = 1/4": [76, 85, 90, 102, 107, 116, 129, 134, 147, 152, 167, 187, 196, 225, 263, 272, 307, 322, 330, 373, 377], "ζ = 1/3*": [77, 83, 97, 105, 110, 123, 130, 134, 150, 155, 165, 183, 186, 234, 258, 262, 312, 319, 323, 380, 380], "ζ = 1/2": [76, 85, 88, 92, 96, 99, 120, 137, 153, 160, 177, 180, 214, 226, 249, 293, 301, 322, 341, 353, 386]}, "(0, 0, ζ)": {"ζ = 0": [0, 0, 0, 75, 75, 90, 90, 146, 162, 168, 168, 196, 225, 225, 244, 294, 333, 333, 340, 340, 421], "ζ = 3/8*": [12, 12, 25, 72, 72, 92, 92, 141, 164, 168, 168, 196, 225, 225, 244, 293, 333, 333, 340, 340, 421], "ζ = 3/4*": [24, 24, 50, 65, 65, 95, 95, 129, 168, 168, 168, 196, 224, 224, 244, 292, 334, 334, 340, 340, 421], "ζ = 9/8*": [35, 35, 56, 56, 73, 97, 97, 114, 169, 169, 170, 196, 224, 224, 244, 291, 335, 335, 339, 339, 421], "ζ = 3/2": [44, 44, 48, 48, 91, 98, 98, 98, 169, 169, 171, 196, 224, 224, 244, 291, 335, 335, 339, 339, 421]}}, "density_of_states": {"bin_width_cm-1": 25, "percent_of_modes": [0, 1, 6, 15, 11, 7, 12, 6, 7, 2, 5, 5, 6, 9, 4, 4, 0]}, "mean_frequency_cm-1": 196, "mean_frequency_by_element_cm-1": {"La": 126, "Te": 100, "F": 256}, "debye_temperature_of_the_mean_frequency_K": 377, "widest_gap_cm-1": 0, "zero_point_energy_meV_per_atom": 36.5, "vibrational_free_energy_meV_per_atom": {"50 K": 36, "100 K": 33, "200 K": 16, "298 K": -12, "600 K": -138, "1000 K": -364}, "vibrational_entropy_J_per_K_mol_atoms": {"50 K": 3.1, "100 K": 10.1, "200 K": 22.3, "298 K": 31.1, "600 K": 47.7, "1000 K": 60.2}, "isochoric_heat_capacity_J_per_K_mol_atoms": {"50 K": 6.5, "100 K": 14.0, "200 K": 20.7, "298 K": 22.8, "600 K": 24.4, "1000 K": 24.7}, "isochoric_specific_heat_at_298_K_J_per_g_K": 0.332, "mean_on_site_force_constant_N_per_m": {"La": 157, "Te": 84, "F": 82}, "rms_displacement_along_one_axis_at_298_K_Å": {"La": 0.078, "Te": 0.089, "F": 0.106}, "rms_displacement_along_one_axis_at_0_K_Å": {"La": 0.034, "Te": 0.038, "F": 0.064}, "rms_displacement_by_axis_at_298_K_Å": {"La": {"c": 0.081, "perpendicular to c": 0.076}, "Te": {"c": 0.078, "perpendicular to c": 0.094}, "F": {"c": 0.115, "perpendicular to c": 0.101}}}, "ground_state": {"method": "r²SCAN", "program": "dft", "energy_above_hull_meV_per_atom": 0, "magnetic_order": "none"}, "notes_on_the_results": {"notes": ["The zone's boundary is listed only where a wave doubles the cell. The softest mode there has 48% of its kinetic energy on La and 47% on Te, and moves the atoms mostly perpendicular to c. Te moves furthest.", "The spectrum has no gap wider than 6 cm⁻¹."]}, "run_times": {"this_property": ["r²SCAN single point, 9 runs (7 atoms, 256 k-points): 9 to 38 s each on 4 vCPUs (AMD EPYC), summing to 3.8 min.", "r²SCAN single point, 46 runs: from 13 s (14 atoms, 128 k-points) to 46 s (28 atoms, 64 k-points) on 16 vCPUs, summing to 23 min.", "r²SCAN DFPT permittivity and Born charges with their ground state (7 atoms, 196 k-points, further k-points of its own for the field's response): 30 s on 16 vCPUs (Intel Xeon).", "phonopy, phonon spectrum and thermal properties from given force constants (7 atoms): 2 s on 4 vCPUs (AMD EPYC).", "phonopy, phonon density of states from given force constants (7 atoms): 2 s on 4 vCPUs (AMD EPYC).", "phonopy, phonon dispersion from given force constants (7 atoms): 2 s on 4 vCPUs (AMD EPYC).", "Together these used 6.5 vCPU-hours."]}}